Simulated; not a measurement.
{"title": "A matched pair for the selective deposition of HfO₂: HfCp(NMe₂)₃, with thiophene as the inhibitor, on W(110) and on SiO₂", "precursor": "HfCp(NMe₂)₃ [(cyclopentadienyl)tris(dimethylamido)hafnium]", "inhibitor": "thiophene", "series": ["Selective deposition: HfCp(NMe₂)₃ [(cyclopentadienyl)tris(dimethylamido)hafnium], after each inhibitor, on two surfaces. The first is bare W(110), and the second is amorphous SiO₂ with 4.1 OH per nm²"], "method": "Plane-wave PAW DFT, on periodic slabs. Learned potentials quenched any glass and proposed the poses and paths, and r²SCAN+rVV10 refined the lowest, so it gives the structures, bond lengths and charges. The other functionals' energies are single points on those structures, with hybrids only where the slab has a gap. A lower pose or path may exist, and only a few sorts of first reaction were searched. On a layer those were up to three sorts at what is left of the surface, and one attack on the inhibitor.", "known_errors": "Such calculations failed our test of whether they predict a measured selectivity. A kinetic rule, which we fixed beforehand, turned their energies into a call of growth on one surface, on the other, or with no selectivity. It was right for 22 of 50 published cases (44%), where always saying “no selectivity” is right for 25. Of the 25 selective cases it got 6 and had 3 backwards, and it called 9 of the other 25 selective. Where all the functionals agreed it was right for 19 of 38. On 24 further cases it got 11, as does that same guess. This tests the slabs, the energies and that rule together, and says nothing of any one energy's accuracy. The simpler comparisons of rates that are given here weren't tested themselves, and neither they nor the methods' agreement should be read as a forecast of whether or where a film grows. Each surface is one small, ideal patch, which is taken to stay as it is. A rate is that of the most reactive site that was found, however scarce, so a face with few such sites can seem as reactive as one with many. Steps, grain boundaries, dirt, later reactions, the precursor's decomposition in the gas and the growth of nuclei are left out, so a ratio of first steps' rates isn't a film's selectivity. This method's transition states missed our check against measurements: r²SCAN+rVV10 put 18 of 19, mostly of small molecules on silicon and metals, lower against the gas than experiments do, and was off by 0.38 eV on average (76% of their mean size, or 3.7 decades in a rate at 250 °C), and rev-vdW-DF2 by 0.30 eV (59%). A second check judged r²SCAN+rVV10's mean errors by pass marks that we fixed beforehand. Its measurements are mostly of small molecules, and its desorptions mostly of weakly bound ones, near 200 K. The 55 free-energy barriers to desorption from metals were 22% off, mostly too high, which passes, but is no better than guessing one value for all (rev-vdW-DF2 was 30% off, mostly too low, and misses). Without Au and Ag r²SCAN+rVV10's error is 32%, which would miss. The 31 on bare oxides and graphite were 18% off, which passes (rev-vdW-DF2 was 29% off, and misses). The 20 prefactors of desorption were 1.5 decades off, mostly too high, which only just passes, but is no better than guessing one value for all. The 16 free-energy barriers to a first reaction on metals were 26% off, mostly too low, which misses (rev-vdW-DF2 was 26% off, mostly too low, and misses). The 14 free-energy barriers to a layer's decomposition on metals were 51% off, mostly too high, which misses, and is no better than guessing one value for all (rev-vdW-DF2 was 50% off, and misses). The worst was four times too high, in a perfect layer that left its fragments no free site, and 3 more layers gave no value. The 10 chances that a precursor reacts at a collision were 4.2 decades off, too high in 8, which misses, and is no better than guessing one value for all (rev-vdW-DF2 was 4.0 decades off, too high in 8, and misses). About half of those references are our estimates from the dose that saturates a face, whereas the calculation is for its best site. The 12 chances that H₂ or CH₄ reacts at a collision with a metal were 1.6 decades off, too high in 12, which passes (rev-vdW-DF2 was 1.0 decades off, too high in 10, and passes). The 43 full layers' densities were 27% off, which misses. On metals the outcome was right for 42 of 43 molecules that react on heating, and 18 of 27 that leave whole, which misses. Another 5 of its slowest cases hadn't ended. No rate was checked for a precursor of Mo, Ru or Hf, on a native oxide, or for any precursor on a layer. The SiO₂ slab isn't in its lowest form. The values here count from the slab as it was prepared, unless they say otherwise.", "definitions": "Energies are electronic ones, in eV, with no zero-point term. A binding energy, a top and a reaction energy count from the surface and the molecule apart, and are negative where they lie lower. A reaction's top is its highest saddle, or what stands in for one, and its products may lie higher still. Its barrier is that top above the whole molecule's bound state, as it's given. No barrier was searched between that state and the gas or a path's start, so the desorption barrier is taken as the binding's size. A reaction's values are those of the site where its path was followed, and its product may lie lower at another. A table of the fastest reaction's rates takes each method's own fastest at each temperature. But on a layer each reaction's way in from the gas was followed too, and gives the top where it's the harder step. A star marks what is bound to the surface, and ·H a molecule or ligand that has taken up a hydrogen.", "rates": {"about": "Rates are by transition-state theory, from each named method's energies on r²SCAN+rVV10's structures, with a value for each temperature. The spread is the range of the methods' logarithms. rev-vdW-DF2 and optB88-vdW are close kin, so their agreement shows little. Gases are ideal, with their translation, rigid rotation, symmetry number and spin. Calculated vibrations are r²SCAN+rVV10's harmonic ones, of the whole molecule and of the surface's light atoms that it engages. A small imaginary one counts as real, and any under 50 cm⁻¹ is raised to that. Estimated vibrations come from a rule of ours, which turns a gas's rigid motions into soft vibrations and is fitted to calculated ones, so their prefactors are only typical ones. On 919 calculated states, most of them outside that fit, it misses the free energy's thermal part by 12% on average (about 13-fold in a rate at 280 °C), and by far more with bulky ligands, so it's shifted to match a like calculated state where there is one. For a bulky precursor that is bonded or reacting on an insulator's layer, that shift instead comes from fits of ours to how tightly its structure is held, made on about 4,000 calculated states. With each face left out in turn, they miss those states' thermal part by 5% on average (about threefold in a rate at 250 °C). They're less sure in the most crowded states, and at a top that is no saddle. On a conductor's layer the same fits are used, and are less sure, since they were made on insulators. They're corrected there by half of their mean miss on the clean face, for that precursor or else for others. Every site is taken to cover 0.2 nm², to match the calculated one, to ignore its neighbours and to trap each molecule that strikes it while it's empty. Desorption follows from that by detailed balance. “At once” marks a constant over kT/h, about 10¹³ s⁻¹, where this theory fails and no spread is given. A reaction's rate is how fast an unreacted site is converted for good, if that were its only reaction. A product can fall back until its by-product leaves, or until a further step uses it up, which is assumed to take a second. Only the time that a site spends unreacted is counted, so a rate can exceed that step's. An H atom that splits off an arriving molecule on a metal is assumed not to return. The rate includes the wait for a molecule, so it can't exceed the collisions, and methods that all reach that limit may still differ on the barrier. Tunnelling, other conformers and a weakly bound molecule's free gliding are left out, so the spread isn't the whole error. These are single steps on an ideal face, and not rates of growth.", "celsius": [150, 250, 350], "pressures_Pa": {"precursor": 10, "inhibitor": 100}}, "surfaces": {"W(110)": {"is": "bare W(110)", "work_function_eV": {"r²SCAN+rVV10": 4.99}}, "SiO₂": {"is": "amorphous SiO₂ with 4.1 OH per nm²", "note": "This is one patch of 1.5 nm² of one glass, whose sites differ from each other and from other patches'. It has strained small rings, and hollows about 5 Å deep.", "slab's_band_edges_from_the_vacuum_eV": {"r²SCAN+rVV10": {"highest_filled": -8.15, "lowest_empty": -1.93}, "HSE06-D3(BJ)": {"highest_filled": -9.09, "lowest_empty": -1.75}}}}, "precursor_on_the_clean_surfaces": {"W(110)": {"cell": "1.13 nm², 64 atoms before the gas, 3×3 k-points and 510 eV", "doubts": ["Some of these results are doubtful; see the notes after them."], "whole_molecule": {"shortest_distances_Å": {"its Hf to the face's W": 2.91, "its C to the face's W": 2.22, "its N to the face's W": 2.3}, "its_most_stretched_bond": "Hf–C, by 90%", "bader_charge_of_the_bound_molecule_e": -1.34, "binding_energy_eV": {"r²SCAN+rVV10": -4.46, "rev-vdW-DF2": -3.85, "optB88-vdW": -3.6, "spread": "0.86 eV (19%)"}, "vibrations": "calculated", "desorption": {"log10_prefactor_per_second_at_250_C": 22.3, "log10_rate_constant_per_second": {"r²SCAN+rVV10": [-31.5, -21.2, -14.2], "rev-vdW-DF2": [-24.2, -15.3, -9.3], "optB88-vdW": [-21.2, -12.9, -7.2], "spread": [10.3, 8.3, 7.0]}}}, "fastest_reaction_by_r²SCAN+rVV10_at_250_C": {"equation": "HfCp(NMe₂)₃ → C₁₁H₂₂HfN₃* + H*, by C–H scission", "doubts": ["Its top is the highest structure on the lowest way through all that DFT's search calculated, and may be no true saddle.", "Some of these results are doubtful; see the notes after them."], "sort": "scission of one of its C–H bonds", "lengths_at_its_top_Å": {"C–H, parting": 1.48}, "bader_charge_of_the_gas's_atoms_at_its_end_e": -2.16, "vibrations": "calculated", "log10_prefactor_per_second_at_250_C": 12.9, "notes_on_the_results": {"doubts": ["An approximate top stands in for its transition state, so its rate is rough.", "On its path the molecule comes near its periodic image, so the values include that contact."]}}, "other_reactions": [{"equation": "HfCp(NMe₂)₃ → Hf(C₅H₅)(NMe₂)₂* + NMe₂*", "doubts": ["Some of these results are doubtful; see the notes after them."], "notes_on_the_results": {"doubts": ["On its path the molecule comes near its periodic image, so the values include that contact.", "Its reaction energy is that of a lower form of the product, to which no way was calculated."]}}, {"equation": "HfCp(NMe₂)₃ → Hf(NMe₂)₃* + C₅H₅*", "no_result": "DFT followed it, but its top, its product or its rate was unsound, so its values are left out. As calculated it wasn't clearly faster than those that are given, though it might be."}], "notes_on_the_results": {"doubts": ["The bound molecule comes within 2.2 Å of its periodic image, so its energy includes that contact.", "The bound molecule has a bond far longer than in the gas (Hf–C, by 90%), so it's only loosely called whole. Its binding, and the barriers that count from it, are those of a molecule that has already opened or partly come apart."]}}, "SiO₂": {"cell": "1.45 nm², 101 atoms before the gas, 1×1 k-points and 540 eV", "doubts": ["Some of these results are doubtful; see the notes after them."], "whole_molecule": {"shortest_distances_Å": {"its N to the face's H": 1.6}, "its_most_stretched_bond": "Hf–N, by 5%", "bader_charge_of_the_bound_molecule_e": 0.15, "binding_energy_eV": {"r²SCAN+rVV10": -1.3, "rev-vdW-DF2": -1.15, "optB88-vdW": -1.51, "HSE06-D3(BJ)": -1.37, "ωB97M-V": -1.32, "spread": "0.36 eV (28%)"}, "vibrations": "calculated", "desorption": {"log10_prefactor_per_second_at_250_C": 20.6, "log10_rate_constant_per_second": {"r²SCAN+rVV10": [6.2, 9.0, 10.9], "rev-vdW-DF2": [8.0, 10.4, 12.0], "optB88-vdW": [3.7, 6.9, 9.1], "HSE06-D3(BJ)": [5.4, 8.3, 10.3], "ωB97M-V": [6.0, 8.8, 10.7], "spread": [4.3, 3.5, 2.9]}}}, "fastest_reaction_by_r²SCAN+rVV10_at_250_C": {"equation": "O–H* + HfCp(NMe₂)₃ → O–Hf(C₅H₅)(NMe₂)₂* + HNMe₂", "sort": "exchange of its NMe₂ with the face's O–H", "lengths_at_its_top_Å": {"O–H, parting": 1.85, "H–N, forming": 1.02, "Hf–O, forming": 2.92}, "reaction_energy_with_the_by_product_in_the_gas_eV": {"r²SCAN+rVV10": -1.74, "rev-vdW-DF2": -1.66, "optB88-vdW": -1.95, "HSE06-D3(BJ)": -1.9, "ωB97M-V": -1.85, "spread": "0.29 eV (17%)"}, "desorption_barrier_of_the_by_product_eV": {"r²SCAN+rVV10": 0.58, "rev-vdW-DF2": 0.46, "optB88-vdW": 0.57, "HSE06-D3(BJ)": 0.44, "ωB97M-V": 0.62, "spread": "0.18 eV (31%)"}, "vibrations": "calculated"}, "other_reactions": [{"equation": "O–H* + HfCp(NMe₂)₃ → O–Hf(NMe₂)₃* + CpH", "doubts": ["Some of these results are doubtful; see the notes after them."], "r²SCAN+rVV10": {"reaction_energy_with_the_by_product_in_the_gas_eV": -0.67}, "notes_on_the_results": {"doubts": ["Another proposed path, which might be lower, came to nothing in DFT."]}}], "notes_on_the_results": {"doubts": ["One of its paths starts from a minimum at about -1.8 eV in r²SCAN+rVV10, which lies below the bound molecule but wasn't counted as whole. A molecule that settles there is held more firmly, and may face higher barriers, than is given."]}}}, "inhibitor_on_the_clean_surfaces": {"W(110)": {"cell": "1.13 nm², 64 atoms before the gas, 3×3 k-points and 510 eV", "whole_molecule": {"shortest_distances_Å": {"its C to the face's W": 2.17, "its S to the face's W": 2.47}, "its_most_stretched_bond": "C–C, by 8%", "bader_charge_of_the_bound_molecule_e": -1.09, "binding_energy_eV": {"r²SCAN+rVV10": -3.07, "rev-vdW-DF2": -2.73, "optB88-vdW": -2.54, "spread": "0.53 eV (17%)"}, "vibrations": "calculated", "desorption": {"log10_prefactor_per_second_at_250_C": 18.2, "log10_rate_constant_per_second": {"r²SCAN+rVV10": [-18.1, -11.1, -6.4], "rev-vdW-DF2": [-13.9, -7.8, -3.6], "optB88-vdW": [-11.7, -6.0, -2.1], "spread": [6.4, 5.1, 4.3]}}}, "fastest_reaction_by_r²SCAN+rVV10_at_250_C": {"equation": "thiophene → C₄H₄S*, with its ring open", "doubts": ["Some of these results are doubtful; see the notes after them."], "sort": "scission of its C–S bond", "lengths_at_its_top_Å": {"C–S, parting": 1.85}, "bader_charge_of_the_gas's_atoms_at_its_end_e": -1.67, "vibrations": "calculated", "log10_prefactor_per_second_at_250_C": 12.7, "notes_on_the_results": {"doubts": ["Its saddle is very loose, or another motion's."]}}, "other_reactions": [{"equation": "thiophene → C₄H₃S* + H*, by C–H scission"}]}}, "inhibitor_layers": {"W(110)": {"form": "a layer of C₄H₄S from thiophene, held by S–W and C–W bonds (thiophene → C₄H₄S*)", "molecules_in_the_cell": 4, "molecules_per_nm2": 2.7, "height_Å": 3.0, "bonds_to_the_face": {"C–W": {"for_each_molecule": 6.8, "mean_Å": 2.32}, "S–W": {"for_each_molecule": 3.0, "mean_Å": 2.5}}, "share_of_the_face_hidden_from_above": 0.85, "widest_opening_from_above_Å": 2.5, "widest_opening_with_one_missing_Å": 3.8, "energy_of_adding_the_first_eV": {"r²SCAN+rVV10": -4.52, "rev-vdW-DF2": -4.1, "optB88-vdW": -3.91, "spread": "0.61 eV (13%)"}}, "SiO₂": {"no_layer": "No layer was built, since by r²SCAN+rVV10 the whole molecule leaves within a second even at 100 °C, and no reaction that was found would leave a lasting product within an hour at 1 kPa and up to 400 °C."}}, "precursor_on_a_layer_with_one_molecule_missing": {"W(110)": {"cell": "1.48 nm², with 111 atoms in the slab and its layer, 2×2 k-points and a cutoff of 510 eV", "not_searched": ["No further reaction was searched, since in the learned potential the precursor reacts freely with the face itself."], "whole_molecule": {"shortest_distances_Å": {"its H to the face's W": 2.33}, "height_of_its_Hf_above_the_undisturbed_layer's_highest_heavy_atom_Å": 3.2, "bader_charge_of_the_bound_molecule_e": -0.03, "binding_energy_eV": {"r²SCAN+rVV10": -1.09, "rev-vdW-DF2": -0.9, "optB88-vdW": -1.15, "spread": "0.25 eV (23%)"}, "vibrations": "estimated", "desorption": {"log10_prefactor_per_second_at_250_C": 19.1, "log10_rate_constant_per_second": {"r²SCAN+rVV10": [7.4, 9.7, 11.2], "rev-vdW-DF2": [9.7, 11.5, 12.7], "optB88-vdW": [6.8, 9.1, 10.7], "spread": [2.9, 2.4, 2.0]}}}}}, "comparison": {"about": "These are calculated steps on ideal slabs, and no forecast of whether or where a film grows, even where the methods agree. A rule that we built on such steps called 22 of 50 published cases of selective deposition rightly (44%), where always saying “no selectivity” gets 25. What follows comes from the same states as the rates above. The precursor's uptake is how often an empty site gains it for at least a second. Where the bound molecule stays that long, every collision is assumed to count, less any that a calculated saddle before that state turns back. Otherwise it's the collisions times the chance of its likeliest reaction that leaves its central atom there. It has a range where a product can fall back or carry that atom off, or where the whole molecule, if it ignored its neighbours, would fill most sites but leaves within a second, as the further step that uses that state up takes a second or no time. Where r²SCAN+rVV10 has a by-product leave within that second, its calculated exit is the further step, and gives no range. By our own criterion the inhibitor stays where a lone molecule takes the layer's form within 100 s at 100 Pa, and then can't return to the gas within a second. A form that loses an H to a metal, or an acidic one to a bare metallic nitride's N or a metal's adsorbed O (whose hop to the metal is assumed), stays instead unless it's over 0.2 eV uphill in free energy, with that H adsorbed or gone as H₂ at 0.1 Pa, and always where we lack the H's energy. The layer is then taken to be complete, unless heat removes one of its molecules, or takes one over the top of a scission on a metal (other than a β hydrogen's), within a second, which may only thin it, and the precursor then has no rate. Nor has it where a form that wouldn't last crosses such a top, or loses one of two fragments other than H, sooner than it returns to the gas. Otherwise, where no form stays the surface is taken to be clean, though a few molecules may still break there, and where only another form does, whose layer wasn't calculated, the precursor has no rate. A layer is full by our own cut-off on what a further molecule gains, and a missing molecule's site is as it was before the inhibitor came. Further bonds, cross-links and reactions of a molecule's leftover ligands are left out, and only a few sorts of loss were searched. A form that has given off a by-product is assumed not to return, though on a hydroxylated oxide it might, by taking a neighbouring OH's proton.", "the_inhibitor's_fate": {"W(110)": {"note": "These leave out its decomposition, which has no calculated rate.", "r²SCAN+rVV10": ["stays unless it decomposes", "stays unless it decomposes", "stays unless it decomposes"], "rev-vdW-DF2": ["stays unless it decomposes", "stays unless it decomposes", "stays unless it decomposes"], "optB88-vdW": ["stays unless it decomposes", "stays unless it decomposes", "stays unless it decomposes"]}, "SiO₂": {"r²SCAN+rVV10": ["doesn't stay", "doesn't stay", "doesn't stay"], "rev-vdW-DF2": ["doesn't stay", "doesn't stay", "doesn't stay"], "optB88-vdW": ["doesn't stay", "doesn't stay", "doesn't stay"], "HSE06-D3(BJ)": ["doesn't stay", "doesn't stay", "doesn't stay"], "ωB97M-V": ["doesn't stay", "doesn't stay", "doesn't stay"]}}, "log10_of_the_precursor's_uptake_on_W(110)_over_that_on_SiO₂": {"without the inhibitor": {"r²SCAN+rVV10": [0.0, 0.0, 0.0], "rev-vdW-DF2": [0.0, 0.0, 0.0], "optB88-vdW": [0.0, 0.0, 0.0], "spread": [0.0, 0.0, 0.0]}}, "at_250_C": {"the inhibitor": "By r²SCAN+rVV10, on W(110) the inhibitor stays unless it decomposes, and on SiO₂ it doesn't stay. On W(110) no rate is given for the layer's loss by heat or H₂O.", "without the inhibitor": "By r²SCAN+rVV10, on W(110) the precursor binds by 4.5 eV and stays, and is assumed to be taken up at every collision, which is an upper limit, as any barrier on its way in is left out. On W(110) its bound state already has a bond far longer than in the gas, and so is partly reacted. On SiO₂ the precursor is taken up by reacting (O–H* + HfCp(NMe₂)₃ → O–Hf(C₅H₅)(NMe₂)₂* + HNMe₂), at about 10^4 s⁻¹. Its calculated uptake is within tenfold on the two by all 3 methods. It's over 1 s⁻¹ on both by all 3 methods."}}, "run_times": {"about": "Measured hours of all the calculations that this pair draws on, most of which other records share. A card is a GPU.", "programs": ["dft", "dft", "PET-MAD-S 1.6.0", "dft-python", "simple-dftd3 1.7"], "r²SCAN+rVV10": {"core_hours": 1255.78, "card_hours": 0.39}, "rev-vdW-DF2": {"core_hours": 112.02}, "optB88-vdW": {"core_hours": 123.35}, "HSE06-D3(BJ)": {"core_hours": 2.62, "card_hours": 0.09}, "ωB97M-V": {"core_hours": 16.77, "card_hours": 0.18}, "searches, and other runs": {"core_hours": 297.76, "card_hours": 0.18}}}